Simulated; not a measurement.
{"formula": "TaNbSe4", "space_group": "C2/m", "property": "one free layer's structure and bands, and the energy to peel it off the crystal", "method": {"name": "r²SCAN+rVV10", "program": "dft", "known_error": "In our tests its exfoliation energies lay within the wide scatter of measurements for three crystals and 35% under the one measurement for a fourth, and of gapless layers only graphene has been compared, whose work function it put 0.3 eV too low."}, "notes": ["The layer's values leave out spin–orbit coupling.", "The shortest contact between the crystal's layers is Se–Se.", "The layer was relaxed with about 14 Å of vacuum between its images, keeping its symmetry, and wasn't tested for distortions or unstable vibrations. Its cell is converged to about 0.3% by its stress, with any steps made between relaxations in fixed cells.", "The space group and the ground state are the bulk crystal's, as are the sizes of the errors in the later notes, though their warnings about the method hold for the layer too."], "caution": "The crystal's structure or ground state is in some doubt; see the notes after the results.", "structure": {"free_layer": {"layer_group_in_its_standard_setting": "p2/m11", "cell": {"a": 3.497, "b": 6.048, "gamma": 90.0}, "columns": ["element", "x", "y", "height_Å"], "atoms": [["Ta", 0.0, 0.0, 0.0], ["Nb", 0.5, 0.5, 0.0], ["Se", 0.0, 0.6687, -1.639], ["Se", 0.5, 0.1647, -1.633], ["Se", 0.5, 0.8353, 1.633], ["Se", 0.0, 0.3313, 1.639]], "relaxed_in": "r²SCAN+rVV10"}, "bulk_crystal": {"cell": {"a": 13.949, "b": 3.487, "c": 6.042, "beta": 115.66}, "sites": [["Ta", "2a", 0, 0, 0], ["Nb", "2d", 0, 0.5, 0.5], ["Se", "4i", 0.1307, 0, 0.462], ["Se", "4i", 0.3697, 0, 0.0345]], "relaxed_in": "r²SCAN+rVV10", "starting_structure": "a calculated one from the Alexandria database"}}, "values": {"exfoliation_energy_meV_per_Å2": 24.8, "exfoliation_energy_meV_per_atom": 87, "layer_band_gap_eV": 0.0, "layer_states_at_fermi_level_per_eV_per_atom": 0.64, "layer_work_function_eV": 4.93, "layer_magnetic_order": "none", "layer_thickness_between_outermost_nuclei_Å": 3.28, "layer_strain_when_freed_percent": {"least": 0.1, "greatest": 0.3}, "layer_spacing_in_the_crystal_Å": 6.29, "shortest_contact_between_layers_Å": 3.61}, "ground_state": {"method": "r²SCAN+rVV10", "program": "dft", "energy_above_hull_meV_per_atom": 36, "magnetic_order": "none"}, "notes_on_the_results": {"notes": ["The remaining notes are on the crystal's structure and ground state.", "Another structure of this formula, one built by analogy with a form of TaWSe₄, in space group P-6m2, lies 35 meV per atom below the crystal."]}, "run_times": {"this_property": ["r²SCAN+rVV10 single point, 11 runs (6 atoms): from 13 s (144 k-points, spin-polarised, cell with vacuum) to 26 s (1,584 k-points) on 16 vCPUs (AMD EPYC), summing to 3.8 min.", "r²SCAN+rVV10 single point, 2 runs (6 atoms, 144 k-points, cell with vacuum): 18 to 19 s each on 4 vCPUs (AMD EPYC).", "r²SCAN+rVV10 relaxation in a fixed cell, 4 runs (6 atoms, 144 k-points, cell with vacuum, 4 steps): 8 to 14 s each on 16 vCPUs (AMD EPYC), summing to 43 s.", "r²SCAN+rVV10 single point with band energies (6 atoms, 144 k-points, bands at 182 k-points, cell with vacuum): 13 s on 16 vCPUs (AMD EPYC).", "Together these used 78 vCPU-minutes."]}}